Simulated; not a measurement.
{"formula": "NiAuZn", "space_group": "Cm", "property": "relaxed structure and formation energy", "method": {"name": "r²SCAN", "program": "our DFT code", "known_error": "On alloys and other crystals with few anions or none in our tests, it missed measured formation enthalpies by 0.05 eV per atom and volumes by 1.5% on average. Its competing phases and elements may have used any of our builds. Put on one zero, their energies agreed within 0.13 meV per atom in nine of ten, but about one magnetic run in fifty ended in another state."}, "notes": ["A learned potential took the relaxation's first steps, and DFT finished it. No distortion of lower symmetry was looked for, except any that an order of spins or orbitals brings, so the crystal may be unstable against one.", "The values with spin–orbit coupling rest on a further run, with no atom moved. All the others leave it out. In our tests on six compounds, our DFT code and VASP differed by 0.01 eV per atom on average in the coupling's effect on the formation energy.", "The hull is built from a list of measured and predicted phases of these elements, in the same method. Most of those were relaxed by a learned potential and then loosely by DFT, which in a few left the potential's cell as it was.", "In our tests the cohesive energies of 22 transition metals missed by 0.4 eV per atom on average, and a compound carries its elements' errors in proportion.", "The states at the Fermi level are averaged over about 0.1 eV.", "A label such as Ni1 counts that element's sites, in the structure's order.", "The formation energy is relative to ferromagnetic fcc Ni, fcc Au and hcp Zn.", "Our list of phases has no other structure of this formula, so none was compared."], "values": {"formation_energy_eV_per_atom": -0.138, "energy_above_hull_meV_per_atom": 41, "cohesive_energy_eV_per_atom": 3.32, "band_gap_eV": 0.0, "states_at_fermi_level_per_eV_per_atom": 0.39, "unenhanced_sommerfeld_coefficient_mJ_per_K2_per_mol_of_atoms": 0.91, "density_g_per_cm3": 12.94, "volume_Å3_per_atom": 13.74, "magnetic_order": "none", "formation_energy_with_spin_orbit_eV_per_atom": -0.154, "band_gap_with_spin_orbit_eV": 0.0, "states_at_fermi_level_with_spin_orbit_per_eV_per_atom": 0.4, "dimensions_of_bonding": 3, "is_polar": true, "nearest_neighbours_Å": {"Ni–Zn": 2.56, "Ni–Ni": 2.58, "Au–Zn": 2.59, "Ni–Au": 2.62}, "neighbours": {"Ni1": "3 Ni (1 at 2.58 and 2 at 2.71 Å), 5 Zn (2 at 2.59, 2 at 2.65 and 1 at 2.82 Å) and 4 Au at 2.64 Å [cuboctahedron]", "Ni2": "4 Zn (2 at 2.56 and 2 at 2.62 Å), 3 Ni (1 at 2.58 and 2 at 2.71 Å) and 5 Au (2 at 2.62, 2 at 2.70 and 1 at 2.78 Å) [cuboctahedron]", "Au1": "4 Ni (1 at 2.62, 2 at 2.64 and 1 at 2.78 Å), 6 Zn (2 at 2.67, 3 at 2.69 and 1 at 2.90 Å) and 2 Au at 2.85 Å [cuboctahedron]", "Au2": "5 Zn at 2.59 to 2.83 Å, 5 Ni (1 at 2.62, 2 at 2.64 and 2 at 2.70 Å) and 2 Au at 2.85 Å [cuboctahedron]", "Zn1": "5 Ni (2 at 2.56, 1 at 2.59 and 2 at 2.65 Å), 5 Au (1 at 2.59, 3 at 2.69 and 1 at 2.83 Å) and 2 Zn at 2.96 Å [cuboctahedron]", "Zn2": "4 Ni (1 at 2.59, 2 at 2.62 and 1 at 2.82 Å), 6 Au at 2.62 to 2.90 Å and 2 Zn at 2.96 Å [cuboctahedron]"}, "lowest_mixture_of_other_formulas": [{"formula": "Au3Zn", "space_group": "Cmce", "share_of_atoms": 0.444, "formation_energy_eV_per_atom": -0.149, "structure_is_from": "the Materials Project"}, {"formula": "NiZn", "space_group": "P4/mmm", "share_of_atoms": 0.444, "formation_energy_eV_per_atom": -0.254, "structure_is_from": "the Materials Project"}, {"formula": "Ni", "share_of_atoms": 0.111}], "energy_above_that_mixture_meV_per_atom": 41}, "structure": {"cell": {"a": 8.38, "b": 3.812, "c": 5.4, "beta": 107.11}, "sites": [["Ni", "2a", 0, 0, 0], ["Ni", "2a", 0.3222, 0, 0.1606], ["Au", "2a", 0.3412, 0, 0.6841], ["Au", "2a", 0.6488, 0, 0.3259], ["Zn", "2a", 0.6769, 0, 0.8618], ["Zn", "2a", 0.9809, 0, 0.4696]], "relaxed_in": "r²SCAN", "before_relaxation": {"source": "a calculated one from the Alexandria database", "space_group": "Cm", "cell": {"a": 8.522, "b": 3.845, "c": 5.492, "beta": 107.17}, "sites": [["Ni", "2a", 0, 0, 0], ["Ni", "2a", 0.3228, 0, 0.1606], ["Au", "2a", 0.3413, 0, 0.6842], ["Au", "2a", 0.6491, 0, 0.3259], ["Zn", "2a", 0.677, 0, 0.8624], ["Zn", "2a", 0.9804, 0, 0.4686]]}}, "notes_on_the_results": {"notes": ["No lower state came from starting with parallel or opposed spins."]}, "run_times": {"relaxation_and_ground_state": ["The learned potential PET-OMat, first guess at the structure, which DFT may not use (6 atoms): 10 s on 4 vCPUs (AMD EPYC).", "Our DFT code, r²SCAN single point, 8 runs (6 atoms): from 13 s (450 k-points, light settings) to 55 s (450 k-points, spin-polarised, light settings) on 4 vCPUs (Intel Xeon), summing to 4.1 min.", "Our DFT code, r²SCAN single point, 4 runs (12 atoms, 200 k-points, spin-polarised, light settings): 17 to 38 s each on 16 vCPUs (Intel Xeon), summing to 1.9 min.", "Our DFT code, r²SCAN relaxation (6 atoms, 480 k-points, 6 steps): 23 s on 16 vCPUs (Intel Xeon).", "Our DFT code, r²SCAN single point with band energies (6 atoms, 540 k-points, bands at 614 k-points): 41 s on 16 vCPUs (Intel Xeon).", "Our DFT code, r²SCAN single point with density of states (6 atoms, 240 k-points, 1,920-point k-mesh for the density of states): 37 s on 16 vCPUs (Intel Xeon).", "Our DFT code, r²SCAN+SOC single point with density of states (6 atoms, 240 k-points, 1,920-point k-mesh for the density of states): 44 s on 16 vCPUs (Intel Xeon).", "Together these used 87 vCPU-minutes."]}}